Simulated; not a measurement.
{"material": "amorphous Si₇₁Zr₂₀B₉ oxide", "family": "silicate glasses and oxynitrides", "design": {"base": "Si", "second": "B", "second_percent": 9, "third": "Zr", "third_percent": 20, "fourth": null, "fourth_percent": 0, "nitrogen": 0}, "nominal_atomic_percent": {"B": 3.05, "O": 66.16, "Si": 24.03, "Zr": 6.77}, "method": "One cell of this glass, which learned potentials quenched from the melt and DFT then relaxed. One cell's values scatter about the glass's. Springs kept the hot anions from pairing. So fast a quench leaves more disorder than a real glass has, and the composition may really crystallise or unmix. VASP then calculated the cells in r²SCAN+rVV10 at one k-point, without spin. A cell counts as relaxed if no force is over 0.15 eV/Å. A learned potential proposes how the ions follow a strain or a field, and directions in which it slides are pinned. That can leave one cell's modulus a fifth too high. The moduli are Voigt's averages, an upper bound. Neighbours are counted within 1.32 times the cation's usual distance to its three nearest anions, and their means are over the cations. The mean bond length averages each kind of bond's median. The formation energy is from the elements' crystals and molecules, whose runs had their own cutoff and k-meshes, with no correction. The electrons' responses are plain r²SCAN's. The spectrum is of independent electrons on a finer mesh, with the empty bands raised by HSE06's shift. Tauc's line is fitted where α is 30,000 to 200,000 per cm, and no gap is given where it ends well below the cells' lowest transitions. The index is at 633 nm, from ε∞ in a finite field, with that spectrum's dispersion.", "check_against_measurements": {"summary": "Against measurements on dense films and bulk glasses of oxides and oxynitrides, this method's mean error, and its root-mean-square error in a change, were: density 1% low and 5% (45 cases); Young's modulus 18% low and 21% (29 cases); index 1% high and 3% (34 cases); dielectric constant κ 3% low and 37% (76 cases); Tauc gap 13% low and 23% (31 cases, and 1 with no value). Over amorphous materials of all sorts, they were 1% high and 2% for 50 bond lengths, and 1% high and 13% for 53 coordination numbers. No formation energy or thermal conductivity was compared.", "properties": {"density": {"bar": "met", "least_change_taken_as_resolved": "12%"}, "Young's modulus": {"bar": "missed, with an error in a change of 21% (23% among films), against a bar of 11% and 64% for predicting no change", "least_change_taken_as_resolved": "26%"}, "refractive index": {"bar": "missed, with an error in a change of 4.1% among films, against a bar of 3.5% and 19% for predicting no change", "least_change_taken_as_resolved": "7%"}, "dielectric constant κ": {"bar": "missed, with an error in a change of 37% (45% among films), against a bar of 15% and 90% for predicting no change", "least_change_taken_as_resolved": "57%"}, "Tauc gap": {"bar": "missed, with an error in a change of 23%, against a bar of 9% and 39% for predicting no change", "least_change_taken_as_resolved": "26%"}, "mean bond length": {"bar": "missed, with an error in a change of 2.7% among films, against a bar of 2% and 22% for predicting no change", "least_change_taken_as_resolved": "4%"}, "mean coordination number": {"bar": "missed, with an error in a change of 13% (15% among films), against a bar of 10% and 69% for predicting no change", "least_change_taken_as_resolved": "17%"}}}, "atoms_in_the_cell": {"B": 4, "O": 68, "Si": 24, "Zr": 7}, "density_g_per_cm3": 2.943, "youngs_modulus_gpa": 71.604, "mean_coordination": 4.2, "mean_bond_length_angstrom": 1.72, "formation_energy_ev_per_atom": -3.042, "bulk_modulus_gpa": 50.363, "shear_modulus_gpa": 28.346, "failures": [], "structure_from_the_learned_potential": {"cubic_cell_side_angstrom": 11.125, "positions_angstrom": {"B": [[2.518, 5.15, 4.544], [4.026, 5.32, 2.654], [1.97, 10.382, 9.576], [3.462, 0.467, 8.213]], "O": [[3.159, 4.62, 3.48], [10.818, 8.347, 9.03], [8.781, 8.717, 5.187], [7.253, 1.612, 10.403], [10.263, 10.426, 2.141], [8.204, 8.654, 2.121], [10.628, 3.367, 7.484], [9.199, 5.857, 7.962], [10.886, 3.801, 0.923], [5.449, 1.199, 4.248], [5.43, 10.948, 11.093], [4.001, 5.139, 9.291], [9.59, 1.33, 6.116], [1.845, 6.918, 7.916], [4.458, 7.399, 6.158], [9.494, 9.407, 10.996], [0.609, 6.014, 1.925], [6.483, 3.405, 8.739], [0.852, 2.092, 5.694], [3.787, 2.202, 2.355], [0.279, 10.576, 6.723], [4.487, 6.538, 3.053], [0.669, 8.383, 0.436], [0.231, 5.768, 10.303], [0.494, 2.593, 9.894], [2.331, 9.157, 9.016], [2.253, 3.351, 0.538], [9.068, 3.229, 9.49], [6.22, 1.603, 1.762], [4.594, 2.696, 10.955], [4.875, 3.736, 6.817], [0.716, 10.514, 10.117], [4.363, 4.691, 1.506], [7.762, 2.266, 4.152], [2.366, 9.228, 5.304], [10.964, 7.671, 6.463], [7.464, 10.89, 5.048], [8.664, 3.948, 2.469], [3.338, 2.0, 5.437], [7.373, 4.161, 0.096], [3.009, 9.701, 0.617], [2.958, 7.141, 0.097], [10.742, 7.559, 3.835], [6.833, 6.587, 7.027], [7.895, 10.993, 1.071], [8.782, 10.238, 7.273], [7.594, 4.238, 6.488], [4.515, 1.29, 8.206], [5.332, 8.594, 1.071], [8.987, 6.211, 5.406], [5.558, 8.703, 3.979], [9.943, 3.591, 4.822], [6.503, 9.1, 6.714], [2.764, 0.344, 9.423], [1.153, 0.27, 3.554], [6.993, 5.912, 2.038], [2.078, 8.073, 2.546], [9.304, 5.847, 0.801], [0.635, 1.302, 1.141], [4.495, 10.787, 2.4], [2.917, 10.915, 7.122], [10.069, 1.737, 3.029], [10.129, 0.957, 8.575], [6.699, 1.821, 6.503], [2.544, 4.592, 5.753], [2.607, 3.123, 7.847], [5.069, 7.853, 8.61], [1.868, 6.378, 4.381]], "Si": [[0.951, 6.999, 3.141], [3.282, 3.278, 6.395], [6.435, 3.292, 7.065], [8.058, 4.951, 1.36], [7.558, 3.129, 10.008], [10.852, 5.401, 0.68], [6.688, 0.728, 0.482], [9.991, 0.16, 7.177], [4.982, 1.182, 2.722], [5.72, 7.749, 7.15], [8.969, 9.838, 1.354], [9.899, 7.553, 5.235], [2.213, 8.304, 0.888], [10.385, 2.524, 8.875], [3.768, 3.225, 1.092], [8.166, 5.74, 6.733], [4.57, 10.006, 0.967], [10.962, 9.18, 10.419], [10.532, 2.663, 6.003], [7.84, 9.705, 6.059], [6.873, 1.25, 4.996], [0.794, 2.696, 0.359], [11.125, 0.636, 2.493], [9.114, 2.896, 3.58]], "Zr": [[3.424, 6.951, 9.286], [3.822, 8.026, 4.415], [4.203, 3.145, 9.076], [1.516, 8.929, 7.106], [11.016, 6.47, 8.465], [1.987, 0.537, 5.377], [6.449, 7.768, 2.441]]}}, "structure_relaxed_by_dft": {"cubic_cell_side_angstrom": 11.13, "positions_angstrom": {"B": [[2.52, 5.15, 4.55], [4.038, 5.339, 2.651], [1.979, 10.383, 9.593], [3.477, 0.459, 8.225]], "O": [[3.184, 4.636, 3.491], [10.824, 8.353, 9.029], [8.783, 8.719, 5.199], [7.256, 1.628, 10.417], [10.268, 10.435, 2.14], [8.205, 8.665, 2.134], [10.635, 3.367, 7.484], [9.197, 5.868, 7.959], [10.896, 3.804, 0.928], [5.453, 1.196, 4.255], [5.427, 10.965, 11.099], [3.986, 5.13, 9.282], [9.599, 1.329, 6.116], [1.843, 6.921, 7.923], [4.444, 7.411, 6.155], [9.489, 9.405, 11.004], [0.614, 6.014, 1.928], [6.484, 3.407, 8.741], [0.863, 2.094, 5.691], [3.792, 2.219, 2.36], [0.272, 10.572, 6.729], [4.488, 6.566, 3.048], [0.666, 8.39, 0.438], [0.236, 5.778, 10.311], [0.495, 2.599, 9.901], [2.335, 9.152, 9.028], [2.259, 3.357, 0.531], [9.07, 3.23, 9.486], [6.22, 1.605, 1.768], [4.61, 2.696, 10.965], [4.879, 3.726, 6.808], [0.717, 10.513, 10.122], [4.365, 4.705, 1.5], [7.769, 2.266, 4.158], [2.357, 9.246, 5.3], [10.974, 7.674, 6.462], [7.468, 10.891, 5.049], [8.664, 3.94, 2.46], [3.347, 1.986, 5.426], [7.377, 4.184, 0.088], [3.006, 9.705, 0.616], [2.958, 7.134, 0.113], [10.743, 7.57, 3.834], [6.824, 6.579, 7.001], [7.9, 11.005, 1.07], [8.776, 10.244, 7.283], [7.602, 4.233, 6.492], [4.537, 1.279, 8.217], [5.341, 8.614, 1.075], [8.993, 6.208, 5.396], [5.558, 8.732, 3.986], [9.953, 3.597, 4.821], [6.497, 9.096, 6.712], [2.782, 0.336, 9.443], [1.159, 0.262, 3.553], [6.993, 5.915, 2.061], [2.074, 8.082, 2.552], [9.311, 5.854, 0.814], [0.646, 1.305, 1.144], [4.482, 10.805, 2.4], [2.91, 10.914, 7.14], [10.08, 1.739, 3.032], [10.141, 0.956, 8.579], [6.709, 1.816, 6.513], [2.545, 4.586, 5.759], [2.617, 3.092, 7.845], [5.072, 7.832, 8.618], [1.859, 6.375, 4.382]], "Si": [[0.947, 7.004, 3.144], [3.284, 3.264, 6.386], [6.439, 3.29, 7.067], [8.059, 4.96, 1.365], [7.56, 3.142, 10.012], [10.858, 5.405, 0.684], [6.691, 0.735, 0.484], [9.992, 0.158, 7.182], [4.982, 1.193, 2.73], [5.715, 7.743, 7.146], [8.97, 9.847, 1.358], [9.903, 7.556, 5.236], [2.21, 8.307, 0.893], [10.392, 2.528, 8.879], [3.773, 3.236, 1.089], [8.167, 5.74, 6.726], [4.568, 10.021, 0.967], [10.959, 9.182, 10.423], [10.546, 2.662, 6.0], [7.837, 9.708, 6.066], [6.881, 1.247, 5.003], [0.798, 2.699, 0.36], [0.004, 0.638, 2.494], [9.12, 2.898, 3.58]], "Zr": [[3.417, 6.955, 9.298], [3.817, 8.056, 4.412], [4.211, 3.14, 9.08], [1.513, 8.93, 7.109], [11.017, 6.469, 8.47], [1.99, 0.523, 5.375], [6.451, 7.778, 2.451]]}}, "run_times": ["melt and quench on the learned potential PET-MAD-S 1.6 (with VASP's single points, to correct its pressure), 6 runs (98 to 103 atoms): 6,332 to 8,855 s each on 4 vCPUs (AMD EPYC).", "r²SCAN+rVV10 relaxation in VASP, 6 runs (98 to 103 atoms): 296 to 762 s each on 16 vCPUs (AMD EPYC, Intel Xeon).", "r²SCAN response to a field in VASP, 4 runs (98 to 103 atoms): 759 to 3,387 s each on 16 vCPUs (AMD EPYC, Intel Xeon).", "r²SCAN+rVV10 force constants in VASP, 4 runs (98 to 103 atoms): 474 to 570 s each on 16 vCPUs (AMD EPYC, Intel Xeon).", "r²SCAN+rVV10 elastic constants in VASP, 6 runs (98 to 103 atoms): 629 to 1,182 s each on 16 vCPUs (AMD EPYC, Intel Xeon).", "HSE06 levels in VASP, 4 runs (98 to 103 atoms): 159 to 238 s each on 16 vCPUs (AMD EPYC, Intel Xeon).", "r²SCAN optical spectrum in VASP, 4 runs (98 to 103 atoms): 385 to 1,317 s each on 16 vCPUs (AMD EPYC, Intel Xeon)."]}